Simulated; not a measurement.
{"formula": "Sr3GeO5", "space_group": "I4cm", "property": "phonon spectrum", "method": {"name": "harmonic phonons by finite displacements in r²SCAN", "program": "Our DFT code for the forces and phonopy 4.13 for the interpolation, with our own scripts for the force constants and sums", "known_error": "In our tests of r²SCAN, 11 of 136 crystals with a measured structure had an imaginary mode, and in 7 crystals whose lowest mode was at 20i to 73i cm⁻¹, VASP's lay within 9 cm⁻¹ of it."}, "notes": ["The force constants are from frozen waves at 4 distinct wavevectors, on a superlattice that is at least 13 Å across.", "The LO–TO splitting is from Born charges and ε∞ found by perturbation theory in our DFT code with r²SCAN.", "The optical frequencies at Γ are without the shift of the longitudinal modes.", "The zone's boundary is listed only where a wave doubles the cell.", "The dispersion's lines are in the reciprocal axes of the conventional cell, and run from Γ up to the wave that doubles the primitive cell. A point with * is interpolated, which is least sure for the lowest branches, and can make a real mode imaginary. At ζ = 0 the longitudinal modes have their shift for that direction.", "A negative frequency is an imaginary one.", "Wavevectors q are in the reciprocal axes of the conventional cell.", "The remaining notes are on the crystal's structure and ground state.", "The gap in r²SCAN is typically 20 to 30% too narrow, by our tests."], "caution": "Some of these results are doubtful; see the notes after them.", "values": {"has_imaginary_modes": true, "most_imaginary_frequency_cm-1": -98, "most_imaginary_at": "q = (0, 0, 1)", "highest_frequency_cm-1": 825, "optical_frequencies_at_gamma_cm-1": [18, 79, 82, 82, 88, 88, 95, 108, 108, 109, 109, 111, 112, 140, 147, 147, 148, 163, 163, 163, 163, 176, 176, 184, 184, 190, 231, 231, 242, 246, 286, 302, 302, 325, 325, 359, 363, 369, 369, 378, 394, 394, 403, 737, 737, 751, 751, 765, 770, 788, 790], "highest_longitudinal_frequency_at_gamma_cm-1": 825, "frequencies_at_zone_boundary_cm-1": {"q = (0, 0, 1)": [-98, 39, 39, 75, 87, 87, 94, 94, 94, 94, 106, 106, 125, 125, 125, 128, 128, 137, 145, 161, 163, 163, 170, 170, 180, 191, 191, 193, 206, 209, 241, 272, 295, 310, 310, 316, 325, 329, 329, 348, 348, 376, 396, 403, 404, 404, 733, 733, 759, 759, 762, 791, 799, 823], "q = (1/2, 1/2, 0)": [22, 34, 40, 69, 78, 81, 83, 92, 92, 112, 112, 118, 120, 125, 130, 130, 135, 142, 144, 147, 150, 168, 173, 178, 179, 184, 197, 204, 212, 225, 225, 235, 256, 270, 311, 321, 326, 327, 334, 334, 346, 374, 403, 405, 414, 442, 732, 740, 754, 763, 773, 777, 791, 803], "q = (1/2, 0, 1/2)": [47, 47, 74, 74, 78, 78, 90, 90, 102, 102, 104, 104, 121, 121, 131, 131, 137, 137, 150, 150, 150, 150, 163, 163, 184, 184, 196, 196, 207, 207, 237, 237, 282, 282, 318, 318, 329, 329, 346, 346, 369, 369, 401, 401, 413, 413, 736, 736, 758, 758, 783, 783, 794, 794]}, "dispersion_cm-1": {"(ζ, 0, 0)": {"ζ = 0": [0, 0, 0, 18, 79, 82, 82, 88, 88, 95, 108, 109, 109, 111, 112, 121, 140, 147, 148, 161, 163, 163, 163, 165, 176, 184, 184, 190, 216, 231, 231, 242, 246, 286, 302, 325, 325, 359, 363, 369, 369, 379, 390, 394, 403, 429, 737, 737, 751, 765, 770, 788, 790, 797], "ζ = 1/2*": [49, 52, 64, 72, 80, 86, 89, 94, 98, 101, 107, 108, 116, 125, 127, 132, 133, 142, 143, 145, 150, 153, 156, 172, 173, 180, 201, 204, 207, 217, 229, 246, 266, 291, 314, 320, 326, 338, 338, 342, 376, 378, 387, 399, 415, 418, 733, 738, 757, 764, 773, 790, 791, 797], "ζ = 1": [-98, 39, 39, 75, 87, 87, 94, 94, 94, 94, 106, 106, 125, 125, 125, 128, 128, 137, 145, 161, 163, 163, 170, 170, 180, 191, 191, 193, 206, 209, 241, 272, 295, 310, 310, 316, 325, 329, 329, 348, 348, 376, 396, 403, 404, 404, 733, 733, 759, 759, 762, 791, 799, 823]}, "(ζ, ζ, 0)": {"ζ = 0": [0, 0, 0, 18, 79, 82, 82, 88, 88, 95, 108, 109, 109, 111, 112, 121, 140, 147, 148, 161, 163, 163, 163, 165, 176, 184, 184, 190, 216, 231, 231, 242, 246, 286, 302, 325, 325, 359, 363, 369, 369, 379, 390, 394, 403, 429, 737, 737, 751, 765, 770, 788, 790, 797], "ζ = 1/4*": [31, 49, 53, 78, 78, 83, 84, 92, 93, 100, 103, 112, 112, 118, 122, 128, 138, 140, 144, 145, 154, 156, 165, 166, 181, 188, 198, 205, 207, 223, 230, 235, 236, 298, 309, 319, 329, 329, 346, 357, 371, 374, 394, 396, 407, 440, 735, 739, 752, 764, 770, 782, 790, 801], "ζ = 1/2": [22, 34, 40, 69, 78, 81, 83, 92, 92, 112, 112, 118, 120, 125, 130, 130, 135, 142, 144, 147, 150, 168, 173, 178, 179, 184, 197, 204, 212, 225, 225, 235, 256, 270, 311, 321, 326, 327, 334, 334, 346, 374, 403, 405, 414, 442, 732, 740, 754, 763, 773, 777, 791, 803]}, "(0, 0, ζ)": {"ζ = 0": [0, 0, 0, 18, 82, 82, 88, 88, 95, 108, 108, 109, 109, 111, 112, 121, 140, 147, 147, 148, 163, 163, 163, 163, 176, 176, 184, 184, 206, 231, 242, 246, 286, 302, 302, 323, 325, 325, 359, 369, 369, 378, 394, 394, 403, 409, 737, 737, 751, 751, 770, 788, 790, 825], "ζ = 1/2*": [-53, 45, 45, 72, 72, 72, 81, 90, 90, 94, 105, 105, 116, 116, 118, 126, 138, 145, 145, 152, 157, 157, 175, 175, 176, 176, 189, 189, 213, 223, 244, 254, 299, 304, 304, 306, 326, 326, 345, 360, 360, 388, 392, 399, 399, 406, 734, 734, 755, 755, 766, 790, 795, 824], "ζ = 1": [-98, 39, 39, 75, 87, 87, 94, 94, 94, 94, 106, 106, 125, 125, 125, 128, 128, 137, 145, 161, 163, 163, 170, 170, 180, 191, 191, 193, 206, 209, 241, 272, 295, 310, 310, 316, 325, 329, 329, 348, 348, 376, 396, 403, 404, 404, 733, 733, 759, 759, 762, 791, 799, 823]}}, "density_of_states": {"bin_width_cm-1": 50, "percent_of_modes": [2, 14, 19, 15, 8, 4, 10, 7, 5, 0, 0, 0, 0, 0, 4, 10, 1], "percent_imaginary": 0.6}, "mean_frequency_cm-1": null, "zero_point_energy_meV_per_atom": null, "vibrational_entropy_J_per_K_mol_atoms": null, "isochoric_heat_capacity_J_per_K_mol_atoms": null}, "structure": {"cell": {"a": 6.878, "c": 11.27}, "sites": [["Sr", "4a", 0, 0, 0], ["Sr", "8c", 0.1804, 0.6804, 0.2411], ["Ge", "4b", 0.5, 0, 0.4899], ["O", "4a", 0, 0, 0.2303], ["O", "8c", 0.1406, 0.6406, 0.5869], ["O", "8c", 0.1407, 0.6407, 0.8928]], "relaxed_in": "r²SCAN", "starting_structure": "a calculated one from the Materials Project"}, "ground_state": {"method": "r²SCAN", "program": "our DFT code", "energy_above_hull_meV_per_atom": 24, "magnetic_order": "none"}, "notes_on_the_results": {"notes": ["There are imaginary modes at 1 of the 4 wavevectors that were calculated. The lowest calculated mode is 98i cm⁻¹ at the zone-boundary point q = (0, 0, 1). It has 99% of its kinetic energy on O. O moves furthest. So the crystal would distort at 0 K, unless zero-point motion prevents it. Heat can make such a structure stable, which harmonic phonons can't show.", "The sums over the modes don't count as values, since they need every mode to be real. With every imaginary mode, which is 0.6% of all, taken as a real one of the same size, the sums over the zone give a mean frequency of 285 cm⁻¹, a zero-point energy of 53.0 meV per atom, and at 298 K an entropy of 27.1 and a heat capacity of 20.6 J/(K·mol of atoms). The lowest gap in the spectrum runs from 442 to 732 cm⁻¹.", "The remaining notes are on the crystal's structure and ground state.", "Another structure of this formula, one from the Materials Project in space group P4/ncc, lies 18 meV per atom below the crystal."]}, "run_times": {"this_property": ["Our DFT code, r²SCAN single point (18 atoms, 4×4×4 k-mesh): 20 s on 4 vCPUs (AMD EPYC).", "Our DFT code, r²SCAN single point, 72 runs: from 8 s (18 atoms, 4×4×4 k-mesh) to 37 s (36 atoms, 32 k-points) on 16 vCPUs (AMD EPYC), summing to 25 min.", "Our DFT code, r²SCAN DFPT permittivity and Born charges with their ground state (18 atoms, 32 k-points, further k-points of its own for the field's response): 16 s on 16 vCPUs (AMD EPYC).", "phonopy, phonon spectrum and thermal properties from given force constants (18 atoms): 5 s on 4 vCPUs (AMD EPYC).", "phonopy, phonon density of states from given force constants (18 atoms): 3 s on 4 vCPUs (AMD EPYC).", "phonopy, phonon dispersion from given force constants (18 atoms): 2 s on 4 vCPUs (AMD EPYC).", "Together these used 6.7 vCPU-hours."]}}